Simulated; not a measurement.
{"formula": "Cu2AuF8", "space_group": "P-1", "property": "relaxed structure and formation energy", "method": {"name": "r²SCAN+U+rVV10 (U = 3 eV on Cu)", "program": "our DFT code", "known_error": "On oxides, oxysalts and halides of mono- and divalent Cu in our tests, each left out of the fit of its elements' energies, it missed measured formation enthalpies by 0.02 eV per atom on average. Its competing phases and elements may have used any of our builds. Put on one zero, their energies agreed within 0.13 meV per atom in nine of ten, but about one magnetic run in fifty ended in another state."}, "notes": ["The hull is built from a list of measured and predicted phases of these elements, in the same method. Most of those were relaxed by a learned potential and then loosely by DFT, which in a few left the potential's cell as it was.", "The energies of the metals with a U, and of O₂, F₂ and Cl₂, each have a shift that is fitted to measured formation enthalpies.", "The states at the Fermi level are averaged over about 0.1 eV.", "A label such as F1 counts that element's sites, in the structure's order.", "The formation energy is relative to Cu's fitted energy, fcc Au and F₂'s fitted energy.", "Our list of phases has no other structure of this formula, so none was compared.", "r²SCAN+U+rVV10 can choose the wrong magnetic order, or give one to a crystal that really has none.", "With a U, an order of the d orbitals can distort a crystal far more than it really does."], "caution": "Some of these results are doubtful; see the notes after them.", "values": {"formation_energy_eV_per_atom": -1.464, "energy_above_hull_meV_per_atom": 53, "band_gap_eV": 0.0, "states_at_fermi_level_per_eV_per_atom": 0.65, "unenhanced_sommerfeld_coefficient_mJ_per_K2_per_mol_of_atoms": 1.53, "density_g_per_cm3": 5.64, "volume_Å3_per_atom": 12.74, "magnetic_order": "ferromagnetic", "kind_of_order_is_decided_in_this_method": false, "net_moment_μB_per_formula_unit": 3.0, "formation_energy_with_spin_orbit_eV_per_atom": -1.476, "band_gap_with_spin_orbit_eV": 0.0, "states_at_fermi_level_with_spin_orbit_per_eV_per_atom": 0.67, "dimensions_of_bonding": 3, "is_polar": false, "nearest_neighbours_Å": {"Cu–F": 1.87, "Au–F": 1.94}, "neighbours": {"Cu": "6 F at 1.87 to 2.01 Å [CuF₆ octahedron, angles 81 to 96°]", "Au": "6 F (2 at 1.94, 2 at 1.95 and 2 at 2.70 Å) [AuF₄ square; 2 more F at 3.17 Å]", "F1": "2 Cu at 1.87 and 1.95 Å (98° apart)", "F2": "1 Au at 1.94 Å and 1 Cu at 2.01 Å (Au–F–Cu 137°)", "F3": "1 Au at 1.95 Å and 1 Cu at 1.98 Å (Au–F–Cu 124°)", "F4": "2 Cu at 1.87 and 1.98 Å (99° apart) and 1 Au at 2.70 Å"}, "shortest_distances_of_other_pairs_Å": {"Cu–Cu": 2.88, "Cu–Au": 3.47}, "lowest_mixture_of_other_formulas": [{"formula": "CuF2", "space_group": "P2_1/c", "share_of_atoms": 0.409, "formation_energy_eV_per_atom": -1.88, "structure_is_from": "the Materials Project"}, {"formula": "CuAu2F12", "space_group": "C2/c", "share_of_atoms": 0.341, "formation_energy_eV_per_atom": -1.189, "structure_is_by_analogy": true}, {"formula": "CuAu2F8", "space_group": "P2_1/c", "share_of_atoms": 0.25, "formation_energy_eV_per_atom": -1.372, "structure_is_by_analogy": true}], "energy_above_that_mixture_meV_per_atom": 53}, "structure": {"cell": {"a": 5.033, "b": 5.24, "c": 5.683, "alpha": 82.53, "beta": 89.14, "gamma": 70.63}, "sites": [["Cu", "2i", 0.2446, 0.5012, 0.6273], ["Au", "1a", 0, 0, 0], ["F", "2i", 0.1339, 0.2798, 0.4235], ["F", "2i", 0.1845, 0.2699, 0.9214], ["F", "2i", 0.3024, 0.7455, 0.8449], ["F", "2i", 0.3704, 0.7025, 0.3531]], "relaxed_in": "r²SCAN+U+rVV10 (U = 3 eV on Cu)", "before_relaxation": {"source": "a calculated one from the Alexandria database", "space_group": "C2/m", "cell": {"a": 8.212, "b": 7.453, "c": 5.145, "beta": 103.09}, "sites": [["Cu", "4i", 0.3236, 0, 0.508], ["Au", "2a", 0, 0, 0], ["F", "4i", 0.1954, 0, 0.7525], ["F", "4i", 0.459, 0, 0.2563], ["F", "8j", 0.1417, 0.1689, 0.2534]]}}, "notes_on_the_results": {"notes": ["A learned potential took the first steps in at least one of the crystal's relaxations, and DFT finished the one that gave this structure. No distortion of lower symmetry was looked for, except any that an order of spins or orbitals brings, so the crystal may be unstable against one.", "The values with spin–orbit coupling rest on a further run, with no atom moved and the spins started along c. All the others leave it out. In our tests on six compounds, our DFT code and VASP differed by 0.01 eV per atom on average in the coupling's effect on the formation energy. The coupling's change in the states at the Fermi level is only rough, above all near a band's edge, since its tetrahedra aren't corrected for the bands' curvature.", "The crystal's relaxation began in space group C2/m with 11 atoms in the primitive cell, and didn't keep that symmetry.", "Through its 6 F, Cu shares edges with 2 Cu, and corners with 4 Au. Through its 6 F, Au shares corners with 8 Cu.", "The crystal's strongest bonds, judged by their lengths, formed layers before its relaxation, and now form a three-dimensional network. A bond that joins them, Cu–F, has shortened from 2.74 to 1.95 Å.", "The magnetic order is undecided, since the lowest states are too close to rank with confidence.", "Occupations of the d shells' natural orbitals, out of 1 for each spin, with U = 3 eV on Cu: Cu, majority 0.99 × 5 and minority 0.99 × 3, 0.72, 0.31.", "The electrons with a U may settle in several states, and this is the lowest that a search found in this cell. The orbitals with a U have less symmetry than the starting structure, and the atoms were free to follow.", "Its Fermi level lies about 0.2 eV above a gap of about 0.7 eV, with 1 electron between them for every 11 atoms, and about 0.2 eV below a gap of about 1.0 eV, with 1 hole between them for every 11 atoms.", "The crystal comes out as a metal with its U, which suits insulators: a U favours moments, and an order of charges or orbitals that would open a gap can be missed."]}, "run_times": {"relaxation_and_ground_state": ["The learned potential PET-MAD, first guess at the structure, which DFT may not use (11 atoms): 12 s on 4 vCPUs (Intel Xeon).", "Our DFT code, r²SCAN+U+rVV10 single point (11 atoms, 60 k-points, spin-polarised): 63 s on 4 vCPUs (AMD EPYC).", "Our DFT code, r²SCAN+U+rVV10 single point, 9 runs (spin-polarised, light settings): from 15 s to 32 s (both of those: 22 atoms, 72 k-points) on 16 vCPUs (AMD EPYC), summing to 3.1 min.", "Our DFT code, r²SCAN+U+rVV10 search for the lowest filling of the orbitals, 5 runs (spin-polarised, light settings): from 22 s (11 atoms, 18 k-points) to 7.4 min (22 atoms, 12 k-points) on 4 vCPUs, summing to 14 min.", "Our DFT code, r²SCAN+U+rVV10 search for the lowest filling of the orbitals (11 atoms, 3×3×3 k-mesh, spin-polarised, light settings): 11 s on 16 vCPUs (Intel Xeon).", "Our DFT code, r²SCAN+U+rVV10 single point, 5 runs (11 atoms): from 9 s (120 k-points, light settings) to 30 s (120 k-points, spin-polarised, light settings) on 4 vCPUs (AMD EPYC), summing to 88 s.", "Our DFT code, r²SCAN+U+rVV10 single point, 51 runs: from 6 s (11 atoms, 64 k-points, spin-polarised) to 78 s (44 atoms, 63 k-points, spin-polarised, light settings) on 16 vCPUs (AMD EPYC), summing to 15 min.", "Our DFT code, r²SCAN+U+rVV10 relaxation, 19 runs (spin-polarised): from 11 s (11 atoms, 147 k-points, 2 steps) to 3.1 min (22 atoms, 160 k-points, 32 steps) on 16 vCPUs (AMD EPYC), summing to 15 min.", "Our DFT code, r²SCAN+U+rVV10 single point, 51 runs (spin-polarised): from 6 s (11 atoms, 48 k-points, light settings) to 4.5 min (22 atoms, 360 k-points) on 16 vCPUs, summing to 37 min.", "Our DFT code, r²SCAN+U+rVV10 single point, 2 runs (11 atoms): 32 s (210 k-points, light settings) and 33 s (64 k-points, spin-polarised) on 4 vCPUs (Intel Xeon).", "Our DFT code, r²SCAN+U+rVV10 relaxation, 4 runs (spin-polarised): from 30 s (11 atoms, 320 k-points, 2 steps) to 4.7 min (22 atoms, 360 k-points, 7 steps) on 16 vCPUs (Intel Xeon), summing to 8.1 min.", "Our DFT code, r²SCAN+U+rVV10 single point with band energies, 3 runs (11 atoms, 700 k-points, spin-polarised): from 61 s (bands at 15 k-points) to 2.2 min (bands at 59 k-points) on 16 vCPUs (Intel Xeon), summing to 5.0 min.", "Our DFT code, r²SCAN+U+rVV10 single point with density of states (11 atoms, 150 k-points, 1,200-point k-mesh for the density of states, spin-polarised): 18 s on 16 vCPUs (Intel Xeon).", "Our DFT code, r²SCAN+U+rVV10+SOC single point with density of states (11 atoms, 150 k-points, 1,200-point k-mesh for the density of states): 15 min on 16 vCPUs (Intel Xeon).", "Together these used 28 vCPU-hours."]}}